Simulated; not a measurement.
{"formula": "Rb4As2S5", "space_group": "Cm", "property": "relaxed structure and formation energy", "method": {"name": "r²SCAN+rVV10", "program": "dft"}, "notes": ["A learned potential took the relaxation's first steps, and DFT finished it. No distortion of lower symmetry was looked for, except any that an order of spins or orbitals brings, so the crystal may be unstable against one.", "The hull is built from a list of measured and predicted phases of these elements, in the same method. Most of those were relaxed by a learned potential and then loosely by DFT, which in a few left the potential's cell as it was.", "A label such as Rb1 counts that element's sites, in the structure's order.", "The formation energy is relative to bcc Rb, grey As and orthorhombic S₈.", "Our list of phases has no other structure of this formula, so none was compared.", "The gap in r²SCAN+rVV10 is typically 20 to 30% too narrow, by our tests."], "structure": {"cell": {"a": 10.75, "b": 7.659, "c": 9.071, "beta": 105.29}, "sites": [["Rb", "2a", 0, 0, 0], ["Rb", "2a", 0.1317, 0, 0.5786], ["Rb", "2a", 0.3672, 0, 0.3328], ["Rb", "2a", 0.6913, 0, 0.6218], ["As", "2a", 0.4571, 0, 0.8592], ["As", "2a", 0.7204, 0, 0.2363], ["S", "2a", 0.68, 0, 0.9732], ["S", "4b", 0.1119, 0.2709, 0.2857], ["S", "4b", 0.4373, 0.223, 0.698]], "relaxed_in": "r²SCAN+rVV10", "before_relaxation": {"source": "a calculated one from the Alexandria database", "space_group": "Cm", "cell": {"a": 11.098, "b": 7.805, "c": 9.312, "beta": 104.55}, "sites": [["Rb", "2a", 0, 0, 0], ["Rb", "2a", 0.1361, 0, 0.5751], ["Rb", "2a", 0.3752, 0, 0.3309], ["Rb", "2a", 0.7012, 0, 0.6196], ["As", "2a", 0.4615, 0, 0.8499], ["As", "2a", 0.7191, 0, 0.2255], ["S", "2a", 0.6779, 0, 0.9666], ["S", "4b", 0.1182, 0.2716, 0.2833], ["S", "4b", 0.4449, 0.223, 0.6943]]}}, "values": {"formation_energy_eV_per_atom": -0.981, "energy_above_hull_meV_per_atom": 34, "cohesive_energy_eV_per_atom": 3.24, "band_gap_eV": 2.38, "gap_is_direct": false, "least_direct_gap_eV": 2.49, "density_g_per_cm3": 3.01, "volume_Å3_per_atom": 32.75, "magnetic_order": "none", "dimensions_of_bonding": 3, "is_polar": true, "nearest_neighbours_Å": {"As–S": 2.22, "Rb–S": 3.22}, "neighbours": {"Rb1": "5 S (2 at 3.29, 1 at 3.38 and 2 at 3.39 Å) [distorted RbS₅ square pyramid]", "Rb2": "6 S (2 at 3.33, 2 at 3.35 and 2 at 3.61 Å) and 1 As at 3.74 Å", "Rb3": "6 S (2 at 3.28, 2 at 3.38 and 2 at 3.63 Å)", "Rb4": "7 S at 3.22 to 3.44 Å and 1 As at 3.59 Å [1 more As at 3.72 Å]", "As1": "3 S (2 at 2.22 and 1 at 2.35 Å) and 2 Rb at 3.72 and 3.74 Å", "As2": "3 S (2 at 2.22 and 1 at 2.31 Å) and 1 Rb at 3.59 Å", "S1": "2 As at 2.31 and 2.35 Å (110° apart) and 2 Rb at 3.22 and 3.38 Å", "S2": "1 As at 2.22 Å and 5 Rb at 3.28 to 3.42 Å", "S3": "1 As at 2.22 Å and 6 Rb at 3.32 to 3.63 Å"}, "shortest_distances_of_other_pairs_Å": {"Rb–Rb": 3.77}, "lowest_mixture_of_other_formulas": [{"formula": "Rb3AsS4", "space_group": "Pnma", "share_of_atoms": 0.727, "formation_energy_eV_per_atom": -1.069, "structure_is_from": "Alexandria"}, {"formula": "Rb3AsS3", "space_group": "P2_13", "share_of_atoms": 0.212, "formation_energy_eV_per_atom": -1.118, "structure_is_by_analogy": true}, {"formula": "As", "share_of_atoms": 0.061}], "energy_above_that_mixture_meV_per_atom": 34}, "notes_on_the_results": {"notes": ["Through its 3 S, each As shares a corner with 1 As (As–S–As 110°). That count leaves out Rb.", "No moments survive from a start with parallel spins.", "The band gap is indirect, from the zone-boundary point k = (1, 0, −0.5) to a point near k = (0.63, 0, 0.26). The least direct gap lies at the zone-boundary point k = (1, 0, −0.5). Here k is in the reciprocal axes of the conventional cell."], "on_the_method": {"known_error": "On compounds with a large volume per atom in our tests, it missed measured formation enthalpies by 0.06 eV per atom and volumes by 1.7% on average. Its competing phases and elements may have used any of our builds. Put on one zero, their energies agreed within 0.13 meV per atom in nine of ten, but about one magnetic run in fifty ended in another state."}}, "run_times": {"relaxation_and_ground_state": ["The learned potential PET-MAD, first guess at the structure, which DFT may not use (11 atoms): 11 s on 4 vCPUs (Intel Xeon).", "r²SCAN+rVV10 single point (11 atoms, 30 k-points, spin-polarised): 16 s on 4 vCPUs (AMD EPYC).", "r²SCAN+rVV10 single point (11 atoms, 128 k-points): 9 s on 16 vCPUs (AMD EPYC).", "r²SCAN+rVV10 relaxation (11 atoms, 30 k-points, 7 steps): 10 s on 16 vCPUs (AMD EPYC).", "r²SCAN+rVV10 single point with band energies, 3 runs (11 atoms, 30 k-points): from 11 s (bands at 40 k-points) to 13 s (bands at 78 k-points) on 16 vCPUs (AMD EPYC), summing to 36 s.", "Together these used 16 vCPU-minutes."]}}